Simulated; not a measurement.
{"formula": "CaY2Al9", "space_group": "R-3m", "property": "Bader charges", "method": {"name": "r²SCAN, with Bader's analysis of the density", "program": "our DFT code", "known_error": "In our tests on over 100 crystals, our DFT code's and VASP's mean charges of an element differed by 0.01 e in the median, and by about 0.3 e at most, in perchlorates, where our DFT code's match a calculation with all the electrons."}, "notes": ["Sites are numbered by element in the order of the structure's list, and are given only where an element's atoms differ by 0.05 e or more.", "A Bader charge is not an oxidation state: in a salt it's usually smaller, and in an alloy it also counts how the atoms share the space.", "Our own script averages the atoms' charges, and gives any maximum of the density on a bond between two like atoms of a non-metal or metalloid to those atoms.", "Electrons between the atoms, as in an electride, count as an atom's unless the density has a maximum there."], "values": {"mean_charges_e": {"Ca": 1.32, "Y": 1.39, "Al": -0.46}, "charges_of_unlike_sites_e": {"Al1": -0.47, "Al2": -0.54, "Al3": -0.42}, "mean_basin_volumes_Å3": {"Ca": 14.8, "Y": 17.3, "Al": 20.9}}, "structure": {"cell": {"a": 5.599, "c": 26.24}, "sites": [["Ca", "3a", 0, 0, 0], ["Y", "6c", 0, 0, 0.1425], ["Al", "3b", 0, 0, 0.5], ["Al", "6c", 0, 0, 0.3358], ["Al", "18h", 0.163, 0.837, 0.249]], "relaxed_in": "r²SCAN", "starting_structure": "a calculated one from the Alexandria database"}, "ground_state": {"method": "r²SCAN", "program": "our DFT code", "energy_above_hull_meV_per_atom": 39, "magnetic_order": "none"}, "run_times": {"this_property": ["Our DFT code, r²SCAN single point with Bader charges (12 atoms, 392 k-points): 22 s on 4 vCPUs (AMD EPYC)."]}}